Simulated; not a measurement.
{"series": "Loss of H from GaHₙ(NMe2)₃₋ₙ as a radical, in the gas", "what_changes": "the number of H ligands, n", "about": "These values are gathered from the members' own records, and the series may have further members that aren't given here. A pair of members is compared in the methods that have both. The methods disagree on it if two put it in opposite orders, each by more than any stated margin, and it's otherwise too close to tell if one is within that margin. Signs are counted likewise. A percentage is null where the mean size is within the margin. Agreement between methods doesn't show that they're right.", "quantities": [{"quantity": "the reaction's enthalpy at 298 K, in kJ/mol", "methods_and_checks": ["Single points, in Gaussian bases, on PBE0-D3(BJ) structures, with shared vibrational and spin–orbit terms. CCSD(T) is in a triple-zeta basis, with MP2's correction to quadruple zeta. A member may never have been made. The check that follows covers only the members that are marked as within it. On 36 measured main-group bond enthalpies (nearly all to H, halogens or alkyls, and none of them to Ga or In), ωB97M-V is off by a mean of 10 kJ/mol (3.1%), and passes the marks that were set beforehand."], "members": [{"member": "GaH(NMe2)2", "ωB97M-V": 345.4, "PBE0-D3(BJ)": 330.1, "r²SCAN-D4": 328.5, "ωB97M(2)": 346.5, "CCSD(T)": 349.4}, {"member": "GaH2(NMe2)", "ωB97M-V": 344.7, "PBE0-D3(BJ)": 330.2, "r²SCAN-D4": 333.1, "ωB97M(2)": 345.4, "CCSD(T)": 348.1}, {"member": "GaH3", "ωB97M-V": 336.7, "PBE0-D3(BJ)": 323.8, "r²SCAN-D4": 327.6, "ωB97M(2)": 339.2, "CCSD(T)": 341.3}], "agreement": {"margin": 4.0, "all methods": {"on_each_member's_sign": {"agree": 3, "disagree": 0}, "on_each_pair's_order": {"agree": 1, "disagree": 0, "too_close_to_tell": 2}}, "PBE0-D3(BJ) against ωB97M-V": {"on_each_member's_sign": {"agree": 3, "disagree": 0}, "on_each_pair's_order": {"agree": 2, "disagree": 0, "too_close_to_tell": 1}, "mean_difference": -14.2, "mean_absolute_difference_as_percent_of_the_mean_size": 4.2, "mean_absolute_difference_in_changes_between_members_as_percent_of_their_mean_size": 27.6}, "r²SCAN-D4 against ωB97M-V": {"on_each_member's_sign": {"agree": 3, "disagree": 0}, "on_each_pair's_order": {"agree": 1, "disagree": 0, "too_close_to_tell": 2}, "mean_difference": -12.5, "mean_absolute_difference_as_percent_of_the_mean_size": 3.7, "mean_absolute_difference_in_changes_between_members_as_percent_of_their_mean_size": 89.7}, "ωB97M(2) against ωB97M-V": {"on_each_member's_sign": {"agree": 3, "disagree": 0}, "on_each_pair's_order": {"agree": 2, "disagree": 0, "too_close_to_tell": 1}, "mean_difference": 1.43, "mean_absolute_difference_as_percent_of_the_mean_size": 0.4, "mean_absolute_difference_in_changes_between_members_as_percent_of_their_mean_size": 20.7}, "CCSD(T) against ωB97M-V": {"on_each_member's_sign": {"agree": 3, "disagree": 0}, "on_each_pair's_order": {"agree": 2, "disagree": 0, "too_close_to_tell": 1}, "mean_difference": 4.0, "mean_absolute_difference_as_percent_of_the_mean_size": 1.2, "mean_absolute_difference_in_changes_between_members_as_percent_of_their_mean_size": 13.8}}}, {"quantity": "the length of the bond that breaks, in Å", "methods_and_checks": ["Relaxed in PBE0-D3(BJ), in the DFT code. On 33 measured gas-phase bond lengths, PBE0-D3(BJ) is off by a mean of 0.009 Å (0.5%), and passes the marks that were set beforehand."], "members": [{"member": "GaH(NMe2)2", "PBE0-D3(BJ)": 1.542}, {"member": "GaH2(NMe2)", "PBE0-D3(BJ)": 1.546}, {"member": "GaH3", "PBE0-D3(BJ)": 1.554}]}]}